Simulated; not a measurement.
{"material": "amorphous Al₀.₇Zn₀.₃O₁.₃₅ on GaN", "family": "amorphous insulators on GaN and silicon carbide", "design": {"channel": "GaN", "host": "Al", "guest": "Zn", "share": 0.3, "nitrogen": 0}, "what": "one cell of amorphous Al₀.₇Zn₀.₃O₁.₃₅", "formula": "Al38Zn16O73", "method": "Quenched from the melt with the learned potential PET-MAD, which also gave the vibrations, and relaxed with its cell in r²SCAN (our DFT code). The gap with vibrations is from one snapshot, so its difference from the gap at rest is noisy. A gap is at Γ. It passes over one filled level for every 20 anions, and up to as many empty ones that are spread over fewer than ten atoms. Our DFT code is version 0.2.0, and VASP is version 6.6.1, in our patched build r10. PET-MAD gives forces in two ways, as the gradient of its energy and by a quicker direct prediction, which needn't agree with it. This cell was quenched with the gradient, and the glasses in the method's own check against measurements with the direct forces. The optical permittivity is from r²SCAN in VASP.", "check_against_measurements": {"summary": "Barriers for holes were compared with 18 photoemission values from three groups, mostly of simple oxides on GaN. A change of insulator within one group's values was 0.63 eV off, against 1.03 eV for predicting no change, but among the metal oxides alone it was hardly better than predicting no change. Barriers for electrons failed the same check (1.6 eV off, no better than no change), and oxynitrides, the interface's own dipole and the other properties are unchecked.", "properties": {"barrier for holes": {"bar": "missed, with an error in a change of 0.63 eV, where 0.5 was allowed and predicting no change gives 1.03", "least_change_taken_as_resolved": "0.65 eV"}}, "failed": {"barrier for electrons": "an error in a change of 1.63 eV, against a bar of 0.50 and 1.60 for predicting no change"}}, "known_limit": "Against 12 measured cases on GaN and SiC, ten of this method's conduction edges were within about 0.8 eV, as often high as low. MgO's was about 3 eV too low, and that of an oxide of Al and Ti 1.5 eV too high. So a change in the barrier for electrons between insulators was no better than predicting none.", "caveats": ["By our own rule, a cell is partly crystallised if its cations' strongest Bragg peak is over half a perfect crystal's. Glassy ones have 0.15 to 0.4 of it, and some lie between.", "The hybrid's gaps of these glasses can miss those of real films by about 2 eV either way. Silica's is 9.9 eV against a measured 8.9 (Afanas'ev and Stesmans, 2000), and MgO's barriers on GaN are 2.3 eV for holes and 0.1 for electrons, against a measured 1.2 and 2.8 (Supardan and colleagues, 2019)."], "quench_ps": 13.8, "partly_crystallised": false, "density_g_cm3": 3.663, "optical_permittivity_zz": 2.909, "gap_ev": {"r2scan": 3.556, "hse06": 4.743, "dielectric_dependent_pbe0": 6.43, "dielectric_dependent_pbe0_with_vibrations": 6.069}, "cations": {"Al": {"anions_around": 4.421, "median_bond_angstrom": 1.789}, "Zn": {"anions_around": 3.938, "median_bond_angstrom": 1.976}}, "largest_force_left_ev_angstrom": 0.024, "structure_from_learned_potential": {"lattice_angstrom": [[11.364, 0.0, 0.0], [0.0, 11.364, 0.0], [0.0, 0.0, 11.364]], "sites_fractional": [["Zn", 0.6273, 0.5388, 0.5584], ["O", 0.7704, 0.4494, 0.2312], ["Zn", 0.6469, 0.9394, 0.5191], ["O", 0.5985, 0.41, 0.4459], ["Al", 0.5569, 0.4881, 0.8807], ["Zn", 0.6199, 0.1489, 0.9649], ["Zn", 0.881, 0.2429, 0.0488], ["Al", 0.3878, 0.4895, 0.1369], ["Al", 0.7277, 0.6746, 0.794], ["O", 0.1931, 0.1973, 0.058], ["O", 0.7815, 0.8145, 0.7991], ["O", 0.0534, 0.7837, 0.8006], ["Al", 0.9706, 0.8955, 0.8777], ["Al", 0.4417, 0.6783, 0.9051], ["O", 0.4535, 0.1712, 0.0356], ["Al", 0.7312, 0.961, 0.8052], ["O", 0.0127, 0.8237, 0.5142], ["Zn", 0.8542, 0.6972, 0.0236], ["O", 0.8849, 0.4109, 0.7676], ["Al", 0.1494, 0.633, 0.0422], ["O", 0.2332, 0.9359, 0.4105], ["O", 0.1061, 0.3852, 0.743], ["O", 0.085, 0.4377, 0.2275], ["Al", 0.7823, 0.5379, 0.3629], ["O", 0.525, 0.4105, 0.1925], ["O", 0.0016, 0.564, 0.614], ["Al", 0.6653, 0.3842, 0.1335], ["O", 0.1139, 0.5016, 0.9517], ["O", 0.9912, 0.2358, 0.1747], ["O", 0.522, 0.8338, 0.4937], ["O", 0.4595, 0.8036, 0.9994], ["Al", 0.2417, 0.3143, 0.455], ["Al", 0.3294, 0.2622, 0.011], ["O", 0.1628, 0.7947, 0.0764], ["O", 0.882, 0.0042, 0.8146], ["O", 0.6622, 0.6354, 0.3931], ["Al", 0.1415, 0.4817, 0.6261], ["Al", 0.1475, 0.2991, 0.1833], ["O", 0.5126, 0.0685, 0.4966], ["O", 0.2222, 0.5879, 0.7129], ["O", 0.8977, 0.4059, 0.9923], ["O", 0.7527, 0.602, 0.6568], ["Al", 0.4816, 0.4075, 0.3456], ["O", 0.0018, 0.0567, 0.4249], ["Zn", 0.2066, 0.2581, 0.7256], ["Zn", 0.9357, 0.4731, 0.1499], ["O", 0.6362, 0.9914, 0.6859], ["O", 0.7317, 0.186, 0.8322], ["Al", 0.12, 0.1368, 0.9389], ["O", 0.1982, 0.2069, 0.5592], ["Al", 0.5196, 0.6942, 0.4187], ["O", 0.5922, 0.6439, 0.8616], ["Al", 0.0155, 0.4002, 0.8725], ["O", 0.3034, 0.4164, 0.5982], ["Al", 0.7178, 0.3046, 0.433], ["Al", 0.2262, 0.7406, 0.7766], ["O", 0.4401, 0.5322, 0.9874], ["O", 0.8018, 0.983, 0.4905], ["O", 0.8429, 0.2112, 0.3806], ["O", 0.4078, 0.7475, 0.3209], ["O", 0.269, 0.679, 0.9251], ["O", 0.3036, 0.9702, 0.0864], ["O", 0.3936, 0.2931, 0.4075], ["Al", 0.9489, 0.1241, 0.2747], ["Al", 0.2482, 0.9934, 0.7466], ["O", 0.5194, 0.2155, 0.7075], ["O", 0.951, 0.1656, 0.6221], ["Al", 0.7847, 0.4475, 0.8885], ["Zn", 0.2054, 0.0645, 0.3003], ["O", 0.6438, 0.9779, 0.9331], ["O", 0.711, 0.2357, 0.0928], ["O", 0.8087, 0.4389, 0.4911], ["Zn", 0.2666, 0.4876, 0.8753], ["Zn", 0.9937, 0.7258, 0.6554], ["O", 0.2738, 0.6049, 0.1395], ["Al", 0.072, 0.5163, 0.3596], ["Al", 0.0825, 0.9249, 0.091], ["Al", 0.3743, 0.5728, 0.6591], ["O", 0.2155, 0.1231, 0.8195], ["O", 0.074, 0.9935, 0.9524], ["O", 0.4668, 0.6076, 0.5387], ["O", 0.6619, 0.4432, 0.9913], ["Zn", 0.0098, 0.7133, 0.265], ["O", 0.401, 0.7105, 0.7529], ["O", 0.9299, 0.5816, 0.3495], ["Al", 0.5954, 0.8784, 0.043], ["Al", 0.5096, 0.0737, 0.6509], ["O", 0.131, 0.4311, 0.4723], ["Al", 0.4224, 0.0513, 0.1332], ["Al", 0.9248, 0.9133, 0.4263], ["O", 0.9003, 0.8381, 0.2932], ["O", 0.1838, 0.2349, 0.323], ["O", 0.2982, 0.3645, 0.1239], ["Zn", 0.8992, 0.1702, 0.7842], ["O", 0.5629, 0.9865, 0.1518], ["O", 0.9328, 0.864, 0.0401], ["O", 0.3872, 0.9929, 0.6839], ["O", 0.261, 0.8813, 0.8494], ["O", 0.3931, 0.0739, 0.2865], ["O", 0.3817, 0.5192, 0.31], ["O", 0.8277, 0.0403, 0.207], ["O", 0.3217, 0.3247, 0.8698], ["O", 0.9949, 0.6365, 0.1086], ["Al", 0.0789, 0.1119, 0.5564], ["Al", 0.8654, 0.4921, 0.6316], ["Al", 0.2947, 0.6463, 0.2873], ["O", 0.0061, 0.2355, 0.9025], ["Al", 0.4755, 0.1635, 0.3847], ["O", 0.7202, 0.8037, 0.1026], ["O", 0.1361, 0.9919, 0.6346], ["O", 0.6124, 0.2166, 0.3337], ["O", 0.2435, 0.7903, 0.6215], ["O", 0.7244, 0.2274, 0.5762], ["O", 0.4492, 0.4887, 0.7648], ["O", 0.6601, 0.4099, 0.7799], ["Al", 0.8336, 0.8927, 0.1622], ["Al", 0.8422, 0.1346, 0.5171], ["O", 0.1532, 0.6527, 0.3475], ["Zn", 0.3978, 0.9124, 0.3799], ["Al", 0.298, 0.8434, 0.9987], ["Zn", 0.4191, 0.8293, 0.6344], ["Al", 0.1602, 0.8757, 0.5298], ["Al", 0.6667, 0.2663, 0.7189], ["Zn", 0.4074, 0.3355, 0.7111], ["Zn", 0.6758, 0.1134, 0.2152], ["O", 0.8205, 0.601, 0.8928], ["O", 0.0644, 0.0149, 0.212]]}, "structure_after_r2scan": {"lattice_angstrom": [[11.193, -0.036, -0.056], [-0.036, 11.803, -0.286], [-0.056, -0.286, 11.123]], "sites_fractional": [["Zn", 0.6206, 0.5275, 0.5566], ["O", 0.7719, 0.4481, 0.2261], ["Zn", 0.689, 0.8873, 0.5707], ["O", 0.6014, 0.4046, 0.4406], ["Al", 0.5512, 0.4876, 0.8835], ["Zn", 0.6181, 0.1449, 0.9623], ["Zn", 0.8751, 0.256, 0.047], ["Al", 0.3819, 0.4915, 0.1408], ["Al", 0.7149, 0.6717, 0.7833], ["O", 0.1961, 0.1959, 0.0618], ["O", 0.7213, 0.8109, 0.7397], ["O", 0.0547, 0.7861, 0.7905], ["Al", 0.983, 0.8956, 0.8824], ["Al", 0.4392, 0.6739, 0.9087], ["O", 0.4499, 0.1658, 0.0258], ["Al", 0.7213, 0.9516, 0.8029], ["O", 0.0198, 0.8271, 0.5053], ["Zn", 0.8622, 0.6974, 0.0197], ["O", 0.8839, 0.415, 0.7629], ["Al", 0.1503, 0.6408, 0.0426], ["O", 0.2438, 0.9378, 0.4071], ["O", 0.1123, 0.3876, 0.7425], ["O", 0.0806, 0.4352, 0.2269], ["Al", 0.7822, 0.5309, 0.3639], ["O", 0.5193, 0.4053, 0.1896], ["O", 0.9986, 0.563, 0.6141], ["Al", 0.6618, 0.3828, 0.1305], ["O", 0.1164, 0.5084, 0.9475], ["O", 0.989, 0.2316, 0.1693], ["O", 0.5405, 0.8258, 0.5152], ["O", 0.4593, 0.8026, 0.0023], ["Al", 0.2377, 0.3179, 0.4619], ["Al", 0.33, 0.2614, 0.0111], ["O", 0.1625, 0.8019, 0.0771], ["O", 0.8758, 0.9822, 0.814], ["O", 0.6635, 0.627, 0.3976], ["Al", 0.1387, 0.4826, 0.6271], ["Al", 0.1423, 0.2985, 0.1867], ["O", 0.4842, 0.0621, 0.4834], ["O", 0.2168, 0.5992, 0.6968], ["O", 0.8975, 0.4122, 0.9876], ["O", 0.748, 0.5889, 0.652], ["Al", 0.4765, 0.4075, 0.3451], ["O", 0.0057, 0.0555, 0.4271], ["Zn", 0.2052, 0.2549, 0.7375], ["Zn", 0.9363, 0.4839, 0.1475], ["O", 0.6473, 0.0164, 0.6838], ["O", 0.7318, 0.1984, 0.84], ["Al", 0.113, 0.1394, 0.9422], ["O", 0.1965, 0.2103, 0.5641], ["Al", 0.5255, 0.6932, 0.4298], ["O", 0.5881, 0.6355, 0.8642], ["Al", 0.0144, 0.4016, 0.8684], ["O", 0.303, 0.4197, 0.5942], ["Al", 0.7222, 0.2993, 0.4322], ["Al", 0.2258, 0.7433, 0.7703], ["O", 0.4357, 0.5354, 0.9941], ["O", 0.804, 0.9758, 0.4909], ["O", 0.8458, 0.2008, 0.3815], ["O", 0.4102, 0.7483, 0.3381], ["O", 0.268, 0.6853, 0.9248], ["O", 0.2963, 0.9697, 0.0802], ["O", 0.3922, 0.2982, 0.4097], ["Al", 0.9534, 0.1243, 0.2705], ["Al", 0.2554, 0.993, 0.7515], ["O", 0.5156, 0.2169, 0.695], ["O", 0.9473, 0.1533, 0.6309], ["Al", 0.7827, 0.4558, 0.8839], ["Zn", 0.2114, 0.0769, 0.3208], ["O", 0.641, 0.9748, 0.9348], ["O", 0.7066, 0.2381, 0.0941], ["O", 0.8162, 0.4296, 0.4825], ["Zn", 0.2722, 0.4782, 0.8833], ["Zn", 0.0056, 0.7221, 0.635], ["O", 0.2712, 0.6092, 0.1447], ["Al", 0.0704, 0.516, 0.3626], ["Al", 0.1349, 0.9488, 0.0991], ["Al", 0.3701, 0.5728, 0.6576], ["O", 0.2131, 0.1204, 0.824], ["O", 0.0722, 0.0001, 0.9635], ["O", 0.4671, 0.6038, 0.5406], ["O", 0.661, 0.4455, 0.9909], ["Zn", 0.0103, 0.7131, 0.2767], ["O", 0.4012, 0.7087, 0.7549], ["O", 0.9286, 0.5837, 0.3523], ["Al", 0.5934, 0.8824, 0.0482], ["Al", 0.5113, 0.0742, 0.6388], ["O", 0.1243, 0.4294, 0.4726], ["Al", 0.4162, 0.058, 0.1272], ["Al", 0.9315, 0.9178, 0.4211], ["O", 0.9112, 0.8437, 0.2826], ["O", 0.1756, 0.2412, 0.3285], ["O", 0.2928, 0.369, 0.1205], ["Zn", 0.8907, 0.1475, 0.7921], ["O", 0.5545, 0.9929, 0.1535], ["O", 0.9215, 0.852, 0.0181], ["O", 0.4004, 0.9908, 0.6967], ["O", 0.2612, 0.8817, 0.849], ["O", 0.3789, 0.1004, 0.2721], ["O", 0.3823, 0.5217, 0.3116], ["O", 0.8327, 0.0382, 0.1973], ["O", 0.326, 0.3193, 0.8683], ["O", 0.9983, 0.6392, 0.1114], ["Al", 0.0804, 0.1109, 0.563], ["Al", 0.8647, 0.4885, 0.6273], ["Al", 0.297, 0.648, 0.298], ["O", 0.005, 0.2376, 0.8982], ["Al", 0.4697, 0.1687, 0.3812], ["O", 0.7155, 0.8104, 0.106], ["O", 0.1448, 0.9958, 0.6331], ["O", 0.6131, 0.2101, 0.3377], ["O", 0.2509, 0.7989, 0.6187], ["O", 0.726, 0.2286, 0.5755], ["O", 0.4315, 0.4913, 0.7728], ["O", 0.6506, 0.4096, 0.7744], ["Al", 0.8416, 0.894, 0.1507], ["Al", 0.8368, 0.1264, 0.5178], ["O", 0.154, 0.6476, 0.3597], ["Zn", 0.4141, 0.9147, 0.4081], ["Al", 0.2998, 0.8357, 0.9949], ["Zn", 0.4295, 0.8294, 0.6518], ["Al", 0.169, 0.8805, 0.5257], ["Al", 0.6652, 0.266, 0.7198], ["Zn", 0.4094, 0.3387, 0.6988], ["Zn", 0.6811, 0.1121, 0.2144], ["O", 0.8148, 0.6083, 0.8838], ["O", 0.0762, 0.0265, 0.2167]]}, "run_times": ["r²SCAN and HSE06 on the channel's crystal in our DFT code (4 atoms): 11 s on 16 vCPUs (Intel Xeon).", "melt and quench of the insulator on the channel with PET-MAD, 10 runs (311 atoms): 808 to 1,613 s each on 16 vCPUs (AMD EPYC, Intel Xeon).", "r²SCAN relaxation of the stack in our DFT code, 10 runs (401 atoms): 300 to 1,092 s each on 16 vCPUs (AMD EPYC, Intel Xeon).", "melt, quench and vibrations of the glass with PET-MAD, on its energy's gradient, 6 runs (127 atoms): 3,914 to 4,303 s each on 4 vCPUs (AMD EPYC).", "r²SCAN relaxation of the glass in our DFT code, 6 runs (127 atoms): 109 to 263 s each on 16 vCPUs (AMD EPYC, Intel Xeon).", "levels of the glass in our DFT code, once with HSE06 and twice with dielectric-dependent PBE0, 6 runs (127 atoms): 219 to 488 s each on 16 vCPUs (AMD EPYC, Intel Xeon)."]}